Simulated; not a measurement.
{"formula": "CuCoO2", "space_group": "R-3m", "property": "relaxed structure and formation energy", "method": {"name": "r²SCAN+U (U = 2.3 eV on Co)", "program": "dft", "known_error": "On oxides and halides with a U in our tests, it missed measured formation enthalpies by 0.03 eV per atom and volumes by 1% on average. Its competing phases and elements may have used any of our builds. Put on one zero, their energies agreed within 0.13 meV per atom in nine of ten, but about one magnetic run in fifty ended in another state."}, "notes": ["A learned potential took the relaxation's first steps, and DFT finished it. No distortion of lower symmetry was looked for, except any that an order of spins or orbitals brings, so the crystal may be unstable against one.", "The hull is built from a list of measured and predicted phases of these elements, in the same method. Most of those were relaxed by a learned potential and then loosely by DFT, which in a few left the potential's cell as it was.", "The energies of the metals with a U, and of O₂, F₂ and Cl₂, each have a shift that is fitted to measured formation enthalpies.", "The formation energy is relative to fcc Cu, Co's fitted energy and O₂'s fitted energy.", "r²SCAN binds monovalent Cu in oxides too weakly against divalent Cu and the metal, by about 0.1 eV for each Cu atom in our test against measurement. So it makes Cu₂O unstable against CuO and Cu, though the real one is stable.", "r²SCAN+U puts Cu's and Ag's filled d levels too high, so such a compound's gap is typically 0.8 to 1.5 eV too narrow, and can close."], "caution": "Some of these results are doubtful; see the notes after them.", "structure": {"cell": {"a": 2.837, "c": 16.887}, "sites": [["Cu", "3a", 0, 0, 0], ["Co", "3b", 0, 0, 0.5], ["O", "6c", 0, 0, 0.1088]], "relaxed_in": "r²SCAN+U (U = 2.3 eV on Co)", "before_relaxation": {"source": "a guess, made by putting other elements into another crystal's structure, and relaxing or resizing it with learned potentials", "space_group": "C2/m", "cell": {"a": 4.908, "b": 2.84, "c": 5.808, "beta": 104.68}, "sites": [["Cu", "2a", 0, 0, 0], ["Co", "2d", 0, 0.5, 0.5], ["O", "4i", 0.114, 0, 0.3267]]}}, "values": {"formation_energy_eV_per_atom": -1.051, "energy_above_hull_meV_per_atom": 0, "band_gap_eV": 1.33, "gap_is_direct": false, "least_direct_gap_eV": 2.0, "density_g_per_cm3": 6.54, "volume_Å3_per_atom": 9.81, "magnetic_order": "none", "dimensions_of_bonding": 3, "is_polar": false, "nearest_neighbours_Å": {"Cu–O": 1.84, "Co–O": 1.91}, "neighbours": {"Cu": "2 O at 1.84 Å (180° apart) and 6 Cu at 2.84 Å", "Co": "6 O at 1.91 Å [CoO₆ octahedron, angles 84 to 96°]", "O": "1 Cu at 1.84 Å and 3 Co at 1.91 Å"}, "shortest_distances_of_other_pairs_Å": {"Co–Co": 2.84, "Cu–Co": 3.26}, "lowest_mixture_of_other_formulas": [{"formula": "Co3O4", "space_group": "Fd-3m", "share_of_atoms": 0.583, "formation_energy_eV_per_atom": -1.309, "structure_is_from": "the Materials Project"}, {"formula": "CuO", "space_group": "C2/c", "share_of_atoms": 0.333, "formation_energy_eV_per_atom": -0.845, "structure_is_from": "the Materials Project"}, {"formula": "Cu", "share_of_atoms": 0.083}], "energy_above_that_mixture_meV_per_atom": -6}, "measured": ["Measured: volume 10.05 Å³/atom (diffraction)."], "notes_on_the_results": {"notes": ["One compound that might be among its lowest competing phases, Cu₅Co₁₉O₃₂ (structure by analogy, space group R3m, with 56 atoms in its primitive cell), went uncalculated, so the energy above the hull may be too low.", "The crystal's relaxation began in space group C2/m with 4 atoms in the primitive cell, and ended within 0.03 Å of the higher symmetry of space group R-3m.", "Through its 6 O, Co shares edges with 6 Co. That count leaves out Cu.", "Another structure of this formula, one built by analogy with a form of CuFeO₂, in space group P6_3/mmc, is level with the crystal, and has nearly the same volume.", "The relaxed crystal is itself among the listed phases, one from the Materials Project, and the Materials Project or the COD lists a sample in that entry's space group, which needn't be the relaxed crystal's.", "This is the lowest state found from five collinear starts. With the two compared states relaxed and with the full k-points, this state lies 613 meV per Co below parallel spins.", "Occupations of the d shells' natural orbitals, out of 1 for each spin, with U = 2.3 eV on Co: Co, 0.99 × 3, 0.33 × 2 in both spins.", "A run that starts from free atoms' orbitals, with high parallel spins, ends instead in another insulating state with moments of 3.0 μB. That lies 302 meV per atom above the lowest state that a search of the orbitals finds, with both on a starting guess that a learned potential had relaxed and DFT hadn't.", "The band gap is indirect, from a point near k = (0.33, 0.27, 1.5) to a point near k = (0, 0.32, 0.94). The least direct gap lies at a point near k = (0.01, 0.4, 0.93). Here k is in the reciprocal axes of the conventional cell."]}, "run_times": {"relaxation_and_ground_state": ["The learned potential PET-OMat, first guess at the structure, which DFT may not use (4 atoms): 9 s on 4 vCPUs (AMD EPYC).", "r²SCAN+U single point, 18 runs: from 4 s (4 atoms, 256 k-points, light settings) to 47 s (8 atoms, 392 k-points, spin-polarised, light settings) on 4 vCPUs (AMD EPYC), summing to 4.8 min.", "r²SCAN+U search for the lowest filling of the orbitals, 2 runs (4 atoms, spin-polarised, light settings): 56 s (64 k-points) and 78 s (50 k-points) on 4 vCPUs (AMD EPYC).", "r²SCAN+U relaxation, 3 runs (4 atoms): from 12 s (256 k-points, 7 steps) to 51 s (1,024 k-points, spin-polarised, 7 steps) on 4 vCPUs (AMD EPYC), summing to 1.9 min.", "r²SCAN+U relaxation (4 atoms, 864 k-points, spin-polarised, 2 steps): 12 s on 16 vCPUs (AMD EPYC).", "r²SCAN+U single point with band energies, 4 runs (4 atoms, 1,323 k-points): from 7 s (bands at 76 k-points) to 11 s (bands at 158 k-points) on 4 vCPUs (AMD EPYC), summing to 33 s.", "Together these used 41 vCPU-minutes."]}}